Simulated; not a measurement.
{"material": "amorphous La₀.₉Ti₀.₁O₁.₅₅ on SiGe", "family": "amorphous insulators on silicon, germanium and other cubic channels", "design": {"channel": "SiGe", "host": "La", "guest": "Ti", "share": 0.1, "nitrogen": 0}, "what": "one cell of amorphous La₀.₉Ti₀.₁O₁.₅₅", "formula": "La32Ti4O56", "method": "Quenched from the melt with the learned potential PET-MAD, which also gave the vibrations, and relaxed with its cell in r²SCAN (our DFT code). The gap with vibrations is from one snapshot, so its difference from the gap at rest is noisy. A gap is at Γ. It passes over one filled level for every 20 anions, and up to as many empty ones that are spread over fewer than ten atoms. The optical permittivity is from r²SCAN in VASP.", "check_against_measurements": {"summary": "This method failed its check, against internal photoemission from one group on 12 channels and photoemission from seven groups on silicon. Between channels, a change in the insulator's conduction edge over the channel's valence edge was 0.68 eV off (root mean square), where 0.5 was allowed and predicting no change gives 0.70. A change of insulator was 0.69 eV off for electrons, against 0.64, and 0.87 for holes, against 0.92. Without silica, both were about twice as far off as predicting no change. Against internal photoemission, the conduction edges of insulators other than silica lay 0.5 eV too low on silicon, on average, and 0.5 eV too high on germanium. Barriers for holes were 0.7 eV too high on average, and Al₂O₃'s and HfO₂'s on silicon 0.9 to 2.3 eV too high. Nine of the alloy channels weren't compared, SiGe among them. The channel's gap, which the barrier for electrons subtracts, is unchecked, as are the density, the permittivity and the bonds.", "properties": {}}, "caveats": ["By our own rule, a cell is partly crystallised if its cations' strongest Bragg peak is over half a perfect crystal's. Glassy ones have 0.15 to 0.4 of it, and some lie between.", "The hybrid's gaps of these glasses can miss those of real films by about 2 eV either way. Silica's is 9.9 eV against a measured 8.9 (Afanas'ev and Stesmans, 2000)."], "quench_ps": 14.1, "partly_crystallised": false, "density_g_cm3": 6.016, "optical_permittivity_zz": 4.348, "gap_ev": {"r2scan": 3.795, "hse06": 4.812, "dielectric_dependent_pbe0": 5.379, "dielectric_dependent_pbe0_with_vibrations": 5.077}, "cations": {"La": {"anions_around": 6.688, "median_bond_angstrom": 2.473}, "Ti": {"anions_around": 4.5, "median_bond_angstrom": 1.844}}, "largest_force_left_ev_angstrom": 0.024, "structure_from_learned_potential": {"lattice_angstrom": [[11.454, 0.0, 0.0], [0.0, 11.454, 0.0], [0.0, 0.0, 11.454]], "sites_fractional": [["La", 0.6314, 0.5817, 0.98], ["O", 0.306, 0.0019, 0.8774], ["O", 0.6411, 0.4858, 0.1797], ["La", 0.1766, 0.8948, 0.0017], ["La", 0.7862, 0.3398, 0.1528], ["O", 0.8091, 0.4559, 0.3997], ["La", 0.5962, 0.0831, 0.3186], ["O", 0.8526, 0.0816, 0.7843], ["O", 0.432, 0.9506, 0.3679], ["O", 0.4251, 0.2015, 0.6007], ["O", 0.6567, 0.9757, 0.5134], ["La", 0.0495, 0.7731, 0.2385], ["O", 0.1142, 0.7054, 0.0516], ["O", 0.9393, 0.1876, 0.2669], ["La", 0.0303, 0.5623, 0.4723], ["La", 0.4605, 0.3751, 0.1622], ["O", 0.7333, 0.9104, 0.2798], ["La", 0.4734, 0.3823, 0.7732], ["La", 0.0816, 0.3859, 0.2158], ["O", 0.2724, 0.305, 0.7756], ["O", 0.7586, 0.9616, 0.0112], ["La", 0.1065, 0.432, 0.7384], ["O", 0.2403, 0.8908, 0.2109], ["O", 0.6098, 0.242, 0.82], ["O", 0.9193, 0.714, 0.3864], ["O", 0.9758, 0.2754, 0.6682], ["O", 0.8653, 0.7469, 0.1351], ["La", 0.234, 0.9148, 0.4485], ["La", 0.438, 0.8133, 0.1899], ["La", 0.5949, 0.1189, 0.9882], ["La", 0.8555, 0.9092, 0.4659], ["Ti", 0.9803, 0.1132, 0.6927], ["O", 0.9328, 0.5121, 0.1789], ["O", 0.1588, 0.5828, 0.2996], ["La", 0.8807, 0.2773, 0.4737], ["O", 0.4719, 0.4897, 0.6056], ["O", 0.5063, 0.9952, 0.1325], ["La", 0.0545, 0.7792, 0.7104], ["La", 0.3299, 0.0937, 0.1986], ["La", 0.3244, 0.6327, 0.6064], ["O", 0.3897, 0.4535, 0.3665], ["O", 0.8897, 0.0904, 0.5552], ["O", 0.3862, 0.607, 0.1752], ["La", 0.7899, 0.3339, 0.8179], ["O", 0.6288, 0.7541, 0.1156], ["O", 0.0089, 0.9624, 0.1418], ["O", 0.5838, 0.9954, 0.8082], ["O", 0.7199, 0.3443, 0.6198], ["O", 0.2087, 0.48, 0.5662], ["La", 0.626, 0.1413, 0.6329], ["La", 0.7634, 0.6218, 0.2916], ["Ti", 0.3185, 0.5851, 0.3136], ["O", 0.3568, 0.7786, 0.9913], ["O", 0.7844, 0.6922, 0.8748], ["O", 0.6511, 0.4946, 0.7986], ["O", 0.2564, 0.4024, 0.125], ["O", 0.9638, 0.5726, 0.6763], ["La", 0.269, 0.0999, 0.7172], ["La", 0.218, 0.2651, 0.9686], ["La", 0.7432, 0.6178, 0.6689], ["La", 0.9414, 0.6043, 0.9892], ["O", 0.0072, 0.8825, 0.8793], ["O", 0.146, 0.739, 0.5286], ["O", 0.3592, 0.8734, 0.6266], ["O", 0.2199, 0.634, 0.7807], ["O", 0.4008, 0.2144, 0.0367], ["O", 0.595, 0.7618, 0.7058], ["O", 0.133, 0.1513, 0.1205], ["O", 0.0346, 0.9466, 0.366], ["O", 0.075, 0.3624, 0.4106], ["O", 0.0938, 0.4485, 0.9417], ["La", 0.9429, 0.0758, 0.9803], ["La", 0.2902, 0.2991, 0.462], ["La", 0.7624, 0.8836, 0.8088], ["Ti", 0.0519, 0.0747, 0.2597], ["O", 0.1881, 0.1186, 0.3541], ["O", 0.6513, 0.6475, 0.4678], ["O", 0.0837, 0.1447, 0.8355], ["O", 0.1027, 0.0073, 0.6363], ["O", 0.6742, 0.225, 0.4316], ["O", 0.8013, 0.2159, 0.9921], ["La", 0.5368, 0.8198, 0.5094], ["La", 0.6036, 0.4217, 0.4653], ["O", 0.8628, 0.809, 0.6446], ["La", 0.4426, 0.8555, 0.8184], ["O", 0.7959, 0.4582, 0.9833], ["La", 0.2709, 0.5835, 0.9912], ["Ti", 0.7492, 0.8562, 0.1311], ["O", 0.6208, 0.2288, 0.165], ["O", 0.4171, 0.2262, 0.3171], ["O", 0.3669, 0.712, 0.3981], ["O", 0.4504, 0.4793, 0.9566]]}, "structure_after_r2scan": {"lattice_angstrom": [[11.296, 0.145, 0.263], [0.145, 11.419, -0.017], [0.263, -0.017, 11.847]], "sites_fractional": [["La", 0.6299, 0.6007, 0.943], ["O", 0.3077, 0.009, 0.8798], ["O", 0.6307, 0.4625, 0.2629], ["La", 0.1807, 0.8919, 0.9963], ["La", 0.7768, 0.3238, 0.1691], ["O", 0.807, 0.4921, 0.4651], ["La", 0.596, 0.0881, 0.3118], ["O", 0.8521, 0.0894, 0.7846], ["O", 0.4135, 0.961, 0.3621], ["O", 0.4154, 0.2288, 0.5876], ["O", 0.6441, 0.9942, 0.499], ["La", 0.0511, 0.7755, 0.2341], ["O", 0.1128, 0.7009, 0.0458], ["O", 0.9446, 0.1985, 0.2625], ["La", 0.025, 0.5644, 0.4802], ["La", 0.4604, 0.377, 0.1586], ["O", 0.7264, 0.9112, 0.2738], ["La", 0.4913, 0.3842, 0.7508], ["La", 0.0844, 0.3758, 0.2283], ["O", 0.2898, 0.3119, 0.7888], ["O", 0.7632, 0.9527, 0.0134], ["La", 0.1097, 0.4189, 0.7412], ["O", 0.2394, 0.8938, 0.1901], ["O", 0.614, 0.2413, 0.8263], ["O", 0.9263, 0.714, 0.3834], ["O", 0.9582, 0.2853, 0.6682], ["O", 0.867, 0.7376, 0.1503], ["La", 0.2058, 0.9309, 0.4612], ["La", 0.4361, 0.8073, 0.1782], ["La", 0.5931, 0.1129, 0.9867], ["La", 0.8396, 0.8926, 0.4667], ["Ti", 0.983, 0.1286, 0.6885], ["O", 0.9179, 0.4851, 0.201], ["O", 0.1523, 0.5863, 0.3034], ["La", 0.8753, 0.2789, 0.4728], ["O", 0.508, 0.5284, 0.5983], ["O", 0.5098, 0.9885, 0.1327], ["La", 0.0397, 0.7435, 0.7329], ["La", 0.3306, 0.0913, 0.1981], ["La", 0.3203, 0.6295, 0.5982], ["O", 0.372, 0.4536, 0.3689], ["O", 0.8806, 0.0897, 0.564], ["O", 0.3834, 0.6009, 0.171], ["La", 0.794, 0.3318, 0.836], ["O", 0.6335, 0.7435, 0.1135], ["O", 0.9989, 0.9631, 0.1385], ["O", 0.5914, 0.9881, 0.8067], ["O", 0.688, 0.3057, 0.6019], ["O", 0.2123, 0.47, 0.5721], ["La", 0.6701, 0.1177, 0.6562], ["La", 0.7608, 0.6174, 0.3081], ["Ti", 0.3135, 0.5869, 0.31], ["O", 0.3646, 0.7713, 0.9831], ["O", 0.8312, 0.6867, 0.886], ["O", 0.6748, 0.4851, 0.7834], ["O", 0.2545, 0.4, 0.1196], ["O", 0.9648, 0.5595, 0.6772], ["La", 0.2856, 0.1119, 0.7177], ["La", 0.2248, 0.2617, 0.9702], ["La", 0.7348, 0.6108, 0.6374], ["La", 0.9381, 0.5837, 0.014], ["O", 0.0171, 0.8944, 0.8675], ["O", 0.1385, 0.7484, 0.5511], ["O", 0.3622, 0.8806, 0.6293], ["O", 0.2217, 0.6244, 0.7772], ["O", 0.4022, 0.21, 0.0415], ["O", 0.6113, 0.7348, 0.7803], ["O", 0.1347, 0.1419, 0.1119], ["O", 0.0263, 0.9488, 0.3606], ["O", 0.0658, 0.3649, 0.4183], ["O", 0.0896, 0.4442, 0.9391], ["La", 0.947, 0.0713, 0.9712], ["La", 0.2747, 0.2873, 0.4577], ["La", 0.7727, 0.8683, 0.8223], ["Ti", 0.0464, 0.0736, 0.2481], ["O", 0.1767, 0.1241, 0.3387], ["O", 0.68, 0.7261, 0.4696], ["O", 0.0825, 0.1622, 0.8192], ["O", 0.1303, 0.0701, 0.6034], ["O", 0.7096, 0.243, 0.3674], ["O", 0.8075, 0.2132, 0.9973], ["La", 0.5137, 0.8455, 0.4881], ["La", 0.5794, 0.3896, 0.4503], ["O", 0.8551, 0.8036, 0.6451], ["La", 0.4432, 0.8537, 0.813], ["O", 0.7682, 0.46, 0.0027], ["La", 0.2737, 0.5765, 0.9821], ["Ti", 0.7497, 0.8495, 0.1334], ["O", 0.6103, 0.222, 0.1516], ["O", 0.4215, 0.2318, 0.3147], ["O", 0.3622, 0.7135, 0.3894], ["O", 0.4591, 0.4822, 0.9392]]}, "run_times": ["r²SCAN and HSE06 on the channel's crystal in our DFT code (8 atoms): 40 s on 16 vCPUs (AMD EPYC).", "melt, quench and vibrations of the glass with PET-MAD, 6 runs (92 atoms): 1,781 to 1,910 s each on 4 vCPUs (AMD EPYC).", "r²SCAN relaxation of the glass in our DFT code, 6 runs (92 atoms): 167 to 620 s each on 16 vCPUs (AMD EPYC).", "levels of the glass in our DFT code, once with HSE06 and twice with dielectric-dependent PBE0, 6 runs (92 atoms): 241 to 458 s each on 16 vCPUs (AMD EPYC, Intel Xeon).", "melt and quench of the insulator on the channel with PET-MAD, 10 runs (211 atoms): 438 to 1,113 s each on 16 vCPUs (AMD EPYC, Intel Xeon).", "r²SCAN relaxation of the stack in our DFT code, 10 runs (211 atoms): 295 to 968 s each on 16 vCPUs (Intel Xeon)."]}